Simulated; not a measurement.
{"formula": "Y2Co2Zn", "space_group": "P4/mbm", "property": "electric field gradients and quadrupole couplings", "method": {"name": "r²SCAN", "program": "dft", "known_error": "In our tests on 74 crystals, none a known magnet or with a U, 83 quadrupole couplings lay typically 10% from the measured ones, but small ones can be far off, and in four salts with nearly degenerate d orbitals Fe's Mössbauer splittings were mostly 1.6 to 3 times too large."}, "notes": ["The gradients are for atoms at rest. Vzz is the tensor's principal value of largest size. A coupling is the size of eQVzz/h, for the isotope's tabulated quadrupole moment Q (Stone, IAEA, INDC(NDS)-0833, 2021).", "The remaining notes are on the crystal's structure and ground state.", "r²SCAN puts the magnetic metals Cr, Fe and Co too low in energy beside many of their compounds, so one that has been made can seem unstable, most of all where that element is among its competing phases.", "r²SCAN can give a metal moments that are too large, or that the real one lacks, and can choose the wrong order."], "caution": "Some of these results are doubtful; see the notes after them.", "structure": {"cell": {"a": 6.871, "c": 4.019}, "sites": [["Y", "4g", 0.1809, 0.6809, 0], ["Co", "4h", 0.3858, 0.8858, 0.5], ["Zn", "2b", 0, 0, 0.5]], "relaxed_in": "r²SCAN", "starting_structure": "a calculated one from the Alexandria database"}, "values": {"sites": {"Y": {"Vzz_1e21_V_per_m2": 5.26, "asymmetry": 0.12}, "Co": {"Vzz_1e21_V_per_m2": 1.77, "asymmetry": 0.49, "Vzz_axis": "at right angles to c (towards a neighbouring Co)", "isotope": "59Co", "quadrupole_coupling_size_MHz": 18.0, "highest_NQR_line_MHz": 3.76}, "Zn": {"Vzz_1e21_V_per_m2": 3.62, "asymmetry": 0.0, "isotope": "67Zn", "quadrupole_coupling_size_MHz": 10.7, "highest_NQR_line_MHz": 3.21}}}, "ground_state": {"method": "r²SCAN", "program": "dft", "energy_above_hull_meV_per_atom": 138, "magnetic_order": "antiferromagnetic", "kind_of_order_is_decided_in_this_method": false}, "notes_on_the_results": {"notes": ["By Löwdin's projections, Co's d orbitals hold 7.92 electrons, and dxy + dx²−y² − (dxz + dyz)/2 − dz² is +0.11, with z along the axis of Vzz. These counts move charge from anions to cations, so they compare only between sites with like neighbours, and to about 0.03 electron. A positive imbalance makes Vzz more positive, but uneven p orbitals, which aren't counted, often outweigh it.", "At Y and Zn, a coarser mesh of k-points may change the gradient by up to a quarter, or by 0.04 × 10²¹ V/m² where it is small.", "The gradients are those of the magnetic state, whose order, uneven filling of the orbitals or slight distortion can give a site a gradient or an asymmetry that the structure's symmetry forbids. Where it makes a site's atoms differ, the largest is given. Vzz runs from +4.88 to +5.26 at Y. An NQR line leaves out the hyperfine field of that order, which would split it.", "The remaining notes are on the crystal's structure and ground state.", "Another structure of this formula, one from Alexandria in space group Immm, lies 82 meV per atom below the crystal.", "The magnetic order is undecided, since the lowest states are too close to rank with confidence.", "In its magnetic order, a distortion shifts atoms by up to 0.01 Å, which is averaged out in the structure that is given."]}, "run_times": {"this_property": ["r²SCAN single point with electric field gradients, 2 runs (40 atoms, spin-polarised): 2.2 min (72 k-points) and 4.2 min (128 k-points) on 16 vCPUs (Intel Xeon).", "r²SCAN single point (40 atoms, 128 k-points, spin-polarised): 2.9 min on 16 vCPUs (Intel Xeon).", "Together these used 2.5 vCPU-hours."]}}